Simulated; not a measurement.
{"material": "amorphous SiO₂/largely crystalline HfO₂ with an oxide layer of 50% Tb and 50% W", "family": "dipole layers between amorphous silica and largely crystalline hafnia", "design": {"dopant": "W", "codopant": "Tb", "share": 50}, "added_cations_1e14_per_cm2": {"Tb": 3.63, "W": 3.63}, "method": "Learned potentials made this structure. NEP89 quenched the two films, and PET-MAD relaxed them, and then, with every mass set to 25 u, melted the middle of the stack at 5000 K, held it at 3200 K for 4.5 ps, cooled it to 1400 K in 9 ps and then to 100 K, and relaxed it. r²SCAN in our DFT code at 500 eV (PAW, Γ point, dipole correction) then relaxed it for up to 12 steps, towards 0.12 eV/Å. Atoms tagged 0 stayed where the potentials put them, and those tagged 2 moved as one body. The undoped stacks' and crystalline oxides' values were calculated beforehand in our DFT code, with the same PAW files. A threshold shift is the vacuum step of a blank, which is the same stack with a layer of HfO₂, less this stack's. The learned potential is poor for open 4f shells, so it melted Y in place of Tb, and only the DFT relaxation tells the two apart. There Tb is trivalent, with its 4f electrons held in the core, so their levels are left out of the gap.", "check_against_measurements": "This method missed its check: for six elements, differences between mean shifts were 0.32 V off, where 0.25 was allowed and predicting no change gives 0.44. That supports a large change's direction, and not its size. The other quantities are unchecked. No measured shift was compared for Tb. No measured shift was compared for W.", "limits": "There is no silicon channel, gate metal or fixed charge, and the layer was put at the interface by hand. The potentials have no explicit long-range electrostatics. PET-MAD's energies favour large dipoles more than r²SCAN's do, so it probably exaggerates differences between layers. The slab's free faces can set its gap. The melt's height is fixed by an assumed volume for each oxide, which the added thickness mostly repeats.", "note": "This is one small glass. Its step scatters from glass to glass by 0.6 to 1.2 V, depending on the layer, so only the mean of many is a prediction. A state's shares are as our DFT code divides it among the atoms, and another division would give other shares.", "caution": "Some of these results are doubtful; see the notes after them.", "zero_of_the_shifts": "The blank only adds HfO₂ to HfO₂, which should shift nothing, yet its vacuum step lies 0.26 ± 0.05 V from that of the stack with no layer, for an unknown cause. So the zero of these shifts is unsure by about that much, and those from the blank were mostly more negative than the measured ones. This layer's mean shift is negative from the blank and positive from the stack with no layer, so the calculation doesn't show which way it moves a threshold.", "threshold_shift_of_all_cells_V": {"mean": -0.208, "standard_error": 0.063, "cells": 125, "mean_from_the_stack_with_no_layer": 0.048}, "r2SCAN": {"vacuum_step_hafnia_less_silica_eV": -1.673, "slab_gap_eV": 3.126, "highest_filled_state_shares": {"O": 0.94, "Si": 0.03, "Hf": 0.01, "Tb": 0.01, "W": 0.01}, "lowest_empty_state_shares": {"O": 0.39, "Si": 0.01, "Hf": 0.04, "Tb": 0.01, "W": 0.55}, "threshold_shift_V": -0.713, "largest_force_left_eV_per_angstrom": 0.098, "dopants": {"Tb": {"effective_coordination_number": 6.02, "oxygen_bond_angstrom": 2.296, "share_of_its_oxygens_on_Si": 0.3, "share_of_its_oxygens_on_Hf": 0.45}, "W": {"effective_coordination_number": 4.78, "oxygen_bond_angstrom": 1.853, "share_of_its_oxygens_on_Si": 0.2, "share_of_its_oxygens_on_Hf": 0.45}}, "Si_O_Si_bridges": 43, "oxygens_on_one_Si": 10, "O_O_bonds": 0}, "structure_from_the_learned_potentials": {"cell_angstrom": [10.5, 10.5, 30.0], "elements": "O Si Si Si O O O Si O O O Si Si O Si O Si Si Si O Si O O Si O O O Si Si O O O O O Si O O Si O O Si O O O O Si O O Si O O O O Si O Si O O O Si Si O O Si O O O O O O O O Hf O O Hf O O O O Hf O O Hf Hf O Hf O O O Hf O Hf O O O O O Hf O Hf O O O Hf O O Hf O O Hf Hf O O Hf O O O O Hf Hf O O O O Hf O Hf O O Hf O O O Hf O O O Hf O Hf O O Hf O Tb O O O O O Tb O O O O O W O W O O W Tb W Tb O O O O", "tags": "11100011111001000110111001011001110001011000001100101011000001110010000121212211121221122211111221212111221211112122221122111122221211222222112111111111111111111111111111", "positions_angstrom": [[1.813, 10.243, 10.479], [4.533, 4.328, 11.38], [6.634, 7.074, 9.201], [1.159, 3.825, 6.012], [6.919, 7.622, 6.027], [6.469, 1.469, 6.249], [10.39, 4.083, 9.927], [9.521, 3.414, 11.106], [1.407, 2.058, 14.538], [8.578, 5.549, 17.676], [5.005, 7.499, 12.987], [8.874, 3.632, 6.337], [10.361, 4.846, 8.512], [4.329, 0.591, 10.984], [3.841, 4.795, 5.816], [1.033, 4.197, 7.598], [7.846, 0.888, 6.926], [8.306, 0.931, 10.017], [3.395, 9.944, 10.272], [4.77, 3.497, 5.416], [7.46, 5.473, 11.519], [9.439, 1.216, 14.094], [1.489, 9.955, 14.959], [8.081, 8.376, 6.911], [1.217, 0.791, 8.248], [8.717, 4.544, 11.913], [1.856, 8.238, 7.429], [4.654, 7.612, 14.56], [0.599, 10.421, 9.442], [8.982, 2.022, 6.631], [10.392, 9.069, 8.881], [6.106, 4.597, 11.636], [5.725, 7.52, 10.459], [7.579, 6.6, 12.686], [2.26, 1.358, 7.146], [3.602, 4.779, 7.415], [3.718, 9.927, 8.639], [10.5, 2.412, 13.818], [2.317, 4.683, 5.223], [8.315, 2.502, 10.498], [4.305, 1.389, 12.43], [7.567, 8.204, 8.471], [1.594, 2.268, 5.997], [10.159, 4.002, 5.386], [4.715, 6.122, 5.494], [6.066, 3.047, 6.3], [3.828, 5.802, 11.501], [7.496, 0.088, 11.088], [0.318, 7.854, 7.905], [0.245, 6.421, 8.678], [9.904, 0.67, 10.175], [8.157, 9.908, 6.37], [3.021, 0.7, 13.124], [4.162, 3.597, 8.357], [10.496, 2.722, 12.22], [4.48, 7.309, 11.486], [7.372, 3.883, 5.775], [3.384, 2.216, 7.958], [7.768, 0.681, 8.512], [3.17, 9.232, 7.263], [5.41, 7.195, 6.504], [4.125, 3.885, 9.896], [7.599, 5.979, 9.956], [2.35, 0.721, 14.576], [5.585, 6.609, 8.019], [2.811, 0.039, 6.369], [3.493, 8.486, 10.997], [9.612, 7.793, 6.784], [8.996, 4.578, 7.66], [4.389, 8.449, 6.572], [5.712, 3.369, 7.872], [5.662, 1.658, 16.931], [3.953, 0.119, 24.348], [0.462, 8.888, 17.306], [5.426, 0.12, 22.963], [2.639, 0.021, 20.522], [2.661, 8.876, 24.72], [7.946, 7.118, 22.769], [6.887, 8.933, 21.057], [4.404, 0.495, 19.634], [0.08, 1.785, 18.946], [7.949, 3.619, 22.77], [1.872, 0.819, 18.745], [3.953, 3.619, 24.351], [6.537, 5.372, 23.255], [4.866, 9.278, 14.696], [10.372, 5.444, 18.911], [5.42, 7.12, 22.961], [10.354, 1.869, 24.771], [10.354, 8.87, 24.774], [5.607, 9.329, 19.357], [1.377, 5.43, 21.169], [7.639, 3.621, 20.572], [6.765, 1.839, 21.203], [3.569, 6.597, 17.616], [2.7, 0.12, 22.762], [5.101, 8.868, 24.776], [1.505, 8.922, 21.108], [9.205, 3.619, 24.351], [1.024, 3.686, 19.234], [1.287, 5.374, 23.249], [9.634, 3.141, 17.579], [8.988, 5.154, 20.367], [1.316, 6.801, 18.898], [1.29, 1.871, 23.248], [0.169, 7.122, 22.958], [7.372, 10.47, 18.954], [6.54, 1.869, 23.256], [3.87, 8.58, 20.126], [3.58, 0.931, 15.7], [7.131, 6.837, 16.982], [7.709, 6.94, 20.585], [5.425, 3.62, 22.964], [6.578, 5.334, 21.113], [1.29, 8.872, 23.247], [0.174, 0.121, 22.957], [10.352, 5.371, 24.774], [5.099, 5.371, 24.777], [10.398, 7.582, 14.98], [2.488, 3.778, 20.657], [9.203, 7.12, 24.351], [7.951, 0.113, 22.77], [9.315, 7.513, 19.55], [1.756, 1.852, 21.099], [7.191, 2.984, 18.778], [8.178, 0.462, 20.743], [2.698, 3.622, 22.767], [9.208, 0.117, 24.35], [7.912, 5.372, 24.724], [7.914, 1.872, 24.726], [9.411, 9.15, 18.39], [2.658, 5.376, 24.72], [3.442, 3.946, 17.043], [7.818, 3.346, 15.903], [6.539, 8.87, 23.254], [2.694, 7.129, 22.765], [0.173, 3.622, 22.958], [2.662, 1.872, 24.719], [3.95, 7.121, 24.349], [5.102, 1.869, 24.777], [2.43, 7.165, 20.523], [9.465, 0.672, 17.417], [7.912, 8.869, 24.727], [7.727, 1.894, 17.292], [5.257, 9.583, 17.257], [1.652, 7.22, 16.461], [5.564, 1.117, 13.445], [5.903, 5.189, 17.776], [7.201, 0.266, 15.513], [4.0, 3.331, 19.424], [3.685, 5.592, 20.047], [9.927, 9.792, 15.447], [8.257, 8.474, 16.843], [6.574, 7.507, 18.9], [0.383, 5.309, 16.795], [10.237, 6.907, 12.415], [9.235, 2.234, 20.43], [9.271, 4.481, 16.13], [9.958, 10.429, 19.907], [4.202, 5.062, 18.215], [3.185, 7.218, 14.967], [8.492, 5.914, 15.171], [9.136, 7.209, 13.663], [3.68, 1.857, 17.875], [5.407, 0.119, 15.796], [7.583, 0.388, 13.137], [5.849, 7.042, 15.498], [4.121, 3.022, 12.267], [10.117, 3.795, 14.629], [8.62, 8.969, 13.672]]}, "structure_after_r2SCAN": {"cell_angstrom": [10.5, 10.5, 30.0], "elements": "O Si Si Si O O O Si O O O Si Si O Si O Si Si Si O Si O O Si O O O Si Si O O O O O Si O O Si O O Si O O O O Si O O Si O O O O Si O Si O O O Si Si O O Si O O O O O O O O Hf O O Hf O O O O Hf O O Hf Hf O Hf O O O Hf O Hf O O O O O Hf O Hf O O O Hf O O Hf O O Hf Hf O O Hf O O O O Hf Hf O O O O Hf O Hf O O Hf O O O Hf O O O Hf O Hf O O Hf O Tb O O O O O Tb O O O O O W O W O O W Tb W Tb O O O O", "tags": "11100011111001000110111001011001110001011000001100101011000001110010000121212211121221122211111221212111221211112122221122111122221211222222112111111111111111111111111111", "positions_angstrom": [[1.742, 10.298, 10.478], [4.405, 4.453, 11.365], [6.591, 7.116, 9.195], [1.159, 3.825, 6.012], [6.919, 7.622, 6.027], [6.469, 1.469, 6.249], [10.272, 4.056, 9.907], [9.431, 3.495, 11.153], [1.044, 2.307, 14.676], [8.108, 6.124, 17.484], [4.839, 7.674, 12.96], [8.874, 3.632, 6.337], [10.361, 4.846, 8.512], [4.135, 0.747, 11.017], [3.841, 4.795, 5.816], [1.033, 4.197, 7.598], [7.846, 0.888, 6.926], [8.25, 0.897, 10.036], [3.317, 10.035, 10.248], [4.77, 3.497, 5.416], [7.316, 5.536, 11.5], [9.07, 1.688, 14.017], [1.068, 10.187, 14.902], [8.081, 8.376, 6.911], [1.217, 0.791, 8.248], [8.604, 4.656, 11.896], [1.856, 8.238, 7.429], [4.321, 7.952, 14.465], [0.549, 10.442, 9.427], [8.982, 2.022, 6.631], [10.392, 9.069, 8.881], [5.986, 4.614, 11.702], [5.676, 7.616, 10.428], [7.36, 6.776, 12.528], [2.26, 1.358, 7.146], [3.602, 4.779, 7.415], [3.718, 9.927, 8.639], [10.239, 2.794, 13.865], [2.317, 4.683, 5.223], [8.234, 2.419, 10.771], [3.909, 1.602, 12.41], [7.567, 8.204, 8.471], [1.594, 2.268, 5.997], [10.159, 4.002, 5.386], [4.715, 6.122, 5.494], [6.066, 3.047, 6.3], [3.756, 5.937, 11.418], [7.369, 0.043, 11.03], [0.318, 7.854, 7.905], [0.245, 6.421, 8.678], [9.853, 0.716, 10.135], [8.157, 9.908, 6.37], [2.57, 0.988, 13.053], [4.162, 3.597, 8.357], [10.488, 2.98, 12.269], [4.418, 7.436, 11.443], [7.372, 3.883, 5.775], [3.384, 2.216, 7.958], [7.768, 0.681, 8.512], [3.17, 9.232, 7.263], [5.41, 7.195, 6.504], [4.131, 3.94, 9.878], [7.466, 5.947, 9.922], [1.944, 0.946, 14.538], [5.585, 6.609, 8.019], [2.811, 0.039, 6.369], [3.429, 8.591, 10.954], [9.612, 7.793, 6.784], [8.996, 4.578, 7.66], [4.389, 8.449, 6.572], [5.712, 3.369, 7.872], [5.222, 2.128, 16.659], [3.326, 0.815, 24.163], [-0.033, 9.491, 17.201], [4.799, 0.816, 22.778], [2.097, 0.689, 20.326], [2.034, 9.572, 24.535], [7.319, 7.814, 22.583], [6.307, 9.633, 20.896], [3.868, 1.128, 19.39], [-0.446, 2.454, 18.853], [7.322, 4.315, 22.584], [1.342, 1.474, 18.565], [3.326, 4.315, 24.165], [5.91, 6.068, 23.069], [4.589, 9.607, 14.549], [9.856, 6.154, 18.776], [4.794, 7.816, 22.775], [9.727, 2.565, 24.586], [9.727, 9.566, 24.588], [5.085, 9.97, 19.181], [0.762, 6.132, 20.976], [7.027, 4.287, 20.344], [6.148, 2.531, 21.019], [3.094, 7.208, 17.477], [2.073, 0.816, 22.577], [4.474, 9.564, 24.591], [0.94, 9.606, 20.91], [8.578, 4.315, 24.166], [0.454, 4.372, 19.078], [0.66, 6.07, 23.064], [9.153, 3.692, 17.425], [8.386, 5.807, 20.177], [0.819, 7.492, 18.713], [0.664, 2.567, 23.062], [-0.458, 7.819, 22.773], [6.819, 11.132, 18.786], [5.914, 2.565, 23.071], [3.328, 9.254, 19.977], [3.181, 1.189, 15.6], [6.669, 7.427, 16.977], [7.183, 7.582, 20.459], [4.798, 4.316, 22.778], [5.99, 6.017, 20.942], [0.663, 9.568, 23.061], [-0.453, 0.817, 22.772], [9.725, 6.067, 24.588], [4.472, 6.067, 24.591], [9.945, 8.097, 14.788], [1.894, 4.455, 20.478], [8.576, 7.816, 24.165], [7.324, 0.809, 22.585], [8.811, 8.132, 19.431], [1.124, 2.516, 20.898], [6.646, 3.568, 18.563], [7.581, 1.153, 20.57], [2.071, 4.318, 22.581], [8.581, 0.813, 24.164], [7.285, 6.068, 24.539], [7.287, 2.568, 24.54], [8.951, 9.792, 18.297], [2.031, 6.072, 24.534], [3.101, 4.547, 16.838], [7.386, 3.93, 15.714], [5.912, 9.566, 23.068], [2.067, 7.825, 22.579], [-0.454, 4.318, 22.773], [2.035, 2.569, 24.534], [3.323, 7.818, 24.164], [4.475, 2.565, 24.591], [1.889, 7.847, 20.341], [8.963, 1.247, 17.291], [7.285, 9.565, 24.541], [7.253, 2.474, 17.106], [4.935, 10.024, 17.079], [1.214, 7.87, 16.234], [5.143, 1.402, 13.478], [5.432, 5.82, 17.868], [6.87, 0.742, 15.344], [3.385, 3.939, 19.256], [3.104, 6.209, 19.919], [9.379, 10.284, 15.354], [7.819, 9.04, 16.755], [6.069, 8.142, 18.809], [-0.074, 5.923, 16.688], [9.847, 7.662, 12.158], [8.635, 2.924, 20.276], [8.883, 5.022, 15.951], [9.388, 11.109, 19.813], [3.698, 5.672, 18.103], [2.815, 7.633, 14.778], [8.209, 6.366, 14.906], [8.739, 7.754, 13.439], [3.21, 2.446, 17.629], [5.073, 0.538, 15.584], [7.253, 0.978, 12.917], [5.448, 7.373, 15.467], [3.797, 3.226, 12.238], [9.867, 4.207, 14.591], [8.066, 9.452, 13.552]]}, "notes_on_the_results": {"known_limit": "Where our DFT code holds a lanthanide's 4f shell in the core, it uses pslibrary's PAW files with an added f projector. That projector was set by agreement with VASP, so a repeat in VASP isn't wholly independent. "}, "run_times": ["melt and quench of 2 cells with the learned potential PET-MAD, 64 runs (170 atoms): 2,822 to 5,839 s each on 4 vCPUs (AMD EPYC, Intel Xeon).", "r²SCAN relaxation in our DFT code, 128 runs (170 atoms): 163 to 1,241 s each on 16 vCPUs (AMD EPYC, Intel Xeon).", "HSE06 single point in our DFT code, 3 runs (170 atoms): 606 to 1,069 s each on 16 vCPUs (AMD EPYC, Intel Xeon)."]}